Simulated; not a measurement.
{"formula": "Li9V5Si2O16", "space_group": "P-1", "property": "orbital make-up of the electronic states", "method": {"name": "r²SCAN+U (U = 1 eV on V), with Löwdin's projections of the states", "program": "our DFT code", "known_error": "In our tests on eleven compounds of Cr to Ni, VASP's U, which acts on other orbitals than our DFT code's, gave the d states 1 to 9 points more of the valence edge, in one made the lowest empty state another band's, and moved the d states' centre up by up to 0.4 eV and the anion's p down by up to 0.6 in the five where those were compared, while another choice of orbitals often changes a share by 10 to 60% of itself."}, "notes": ["Our DFT code projects the states on free atoms' orbitals, made orthogonal by Löwdin's method, and our own script averages over energy, so counts and shares are approximate.", "A shell's centre is the mean energy of the middle 80% of its filled states, over all its element's atoms, and its marks are the means around their 10% and 90% points. Its count includes its share of the bonds, so a formally empty shell has one too.", "What a shell has below the lowest energy that is counted, as in the 2s bands of N, O and F, is left out, so its count can be short.", "Energies are from the valence-band top, and states are counted down to −12 eV. A shell may have gaps between its marks, so its centre is a mean and needn't be a level. Weight in a distant band can pull a mark far out, and the centre too.", "The U lowers the filled states of the shell that it acts on and raises the empty ones, so these figures depend on its size.", "The shares of the highest filled and the lowest empty state are means over any states that are degenerate with them. Those within 0.3 eV can differ, since a flatter band nearby can outweigh that state.", "The rest of the states lies in shells that aren't named, such as most elements' outer s, or in no orbital, as between the atoms. Most metals' empty p shells aren't projected on, so their neighbours' counts and shares take in part of that weight.", "The remaining notes are on the crystal's structure and ground state.", "In our tests on oxides, the gap in r²SCAN with a U missed measured ones by 0.5 eV on average, and was about as often too wide as too narrow.", "r²SCAN+U can choose the wrong magnetic order, or give one to a crystal that really has none."], "caution": "The crystal's structure or ground state is in some doubt; see the notes after the results.", "structure": {"cell": {"a": 5.005, "b": 5.03, "c": 11.115, "alpha": 80.54, "beta": 85.6, "gamma": 80.62}, "sites": [["Li", "1a", 0, 0, 0], ["Li", "2i", 0.2449, 0.1839, 0.3066], ["Li", "2i", 0.2445, 0.4244, 0.0598], ["Li", "2i", 0.2521, 0.9374, 0.5605], ["Li", "2i", 0.2666, 0.6844, 0.8246], ["V", "1g", 0, 0.5, 0.5], ["V", "2i", 0.0025, 0.2441, 0.7613], ["V", "2i", 0.504, 0.3756, 0.6295], ["Si", "2i", 0.496, 0.8771, 0.1167], ["O", "2i", 0.1296, 0.5774, 0.6556], ["O", "2i", 0.1245, 0.8276, 0.4005], ["O", "2i", 0.1621, 0.058, 0.1523], ["O", "2i", 0.1685, 0.3187, 0.9009], ["O", "2i", 0.3748, 0.2928, 0.4672], ["O", "2i", 0.3822, 0.5731, 0.2007], ["O", "2i", 0.393, 0.0462, 0.7406], ["O", "2i", 0.4001, 0.821, 0.9724]], "relaxed_in": "r²SCAN+U (U = 1 eV on V)", "starting_structure": "a calculated one from the Materials Project"}, "values": {"filled_shells": {"V 3d": {"electrons_per_atom": 3.2, "centre_eV": -2.5, "lower_mark_eV": -6.1, "upper_mark_eV": -0.1}, "Si 3p": {"electrons_per_atom": 0.8, "centre_eV": -6.49, "lower_mark_eV": -7.3, "upper_mark_eV": -4.4}, "O 2p": {"electrons_per_atom": 5.1, "centre_eV": -4.4, "lower_mark_eV": -6.7, "upper_mark_eV": -2.6}}, "shares_within_0.3_eV_of_the_valence_band_top_percent": {"V 3d": 78, "O 2p": 20, "the rest": 2}, "shares_within_0.3_eV_of_the_conduction_band_bottom_percent": {"V 3d": 86, "O 2p": 12, "the rest": 1}, "shares_of_the_highest_filled_state_percent": {"V 3d": 76, "O 2p": 22, "the rest": 2}, "shares_of_the_lowest_empty_state_percent": {"V 3d": 86, "O 2p": 13, "the rest": 2}}, "ground_state": {"method": "r²SCAN+U", "program": "our DFT code", "energy_above_hull_meV_per_atom": 46, "magnetic_order": "antiferromagnetic"}, "notes_on_the_results": {"notes": ["The remaining notes are on the crystal's structure and ground state.", "The electrons with a U may settle in several states, and this is the lowest that a search found in this cell."]}, "run_times": {"this_property": ["Our DFT code, r²SCAN+U single point with density of states (64 atoms, 48 k-points, 360-point k-mesh for the density of states, spin-polarised): 12 min on 16 vCPUs (Intel Xeon)."]}}